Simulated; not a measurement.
{"formula": "C14H17NO2", "space_group": "P2_1", "property": "refractive index and optical absorption", "method": {"name": "r²SCAN+rVV10 by independent particles, moved to HSE06's gap, without excitons, local fields, phonons or spin–orbit coupling", "program": "dft", "known_error": "In our tests on three crystals of molecules or rare-gas atoms the refractive index was 6 to 9% too high, partly because their relaxed cells are denser than the measured ones."}, "notes": ["Local fields, which are strong in a molecule or a molecular ion, would lower the index most along its bonds, and can halve the birefringence, though they hardly changed a carbonate's.", "The onsets rest on HSE06's gap, which is too narrow in such crystals, and leave out excitons, which lower a real edge and so take back much of that error, or reverse it. In our two tests, that gap lay 0.3 and 0.4 eV above the measured edge of absorption.", "Coordinates of k are in the reciprocal axes of the conventional cell.", "The remaining notes are on the crystal's structure and ground state.", "In a crystal of molecules, the gap in r²SCAN+rVV10 was typically 35 to 45% narrower than by G₀W₀ in our tests."], "structure": {"cell": {"a": 7.61, "b": 7.831, "c": 9.927, "beta": 109.87}, "sites": [["C", "2a", -0.0007, 0, 0.3643], ["C", "2a", 0.0189, 0.5457, 0.7891], ["C", "2a", 0.0275, 0.8683, 0.785], ["C", "2a", 0.1458, 0.7055, 0.8222], ["C", "2a", 0.1748, 0.5731, 0.6169], ["C", "2a", 0.2014, 0.7056, 0.0854], ["C", "2a", 0.2774, 0.7126, 0.9757], ["C", "2a", 0.3137, 0.7161, 0.2282], ["C", "2a", 0.4196, 0.7903, 0.7521], ["C", "2a", 0.4181, 0.2432, 0.8454], ["C", "2a", 0.4411, 0.2331, 0.1045], ["C", "2a", 0.4709, 0.7295, 0.0103], ["C", "2a", 0.4943, 0.237, 0.7368], ["C", "2a", 0.5027, 0.7964, 0.6327], ["H", "2a", 0.009, 0.8633, 0.3877], ["H", "2a", 0.0519, 0.3827, 0.1425], ["H", "2a", 0.0699, 0.3641, 0.3248], ["H", "2a", 0.0514, 0.6901, 0.0577], ["H", "2a", 0.0879, 0.4434, 0.8627], ["H", "2a", 0.1159, 0.0709, 0.1993], ["H", "2a", 0.122, 0.0609, 0.4415], ["H", "2a", 0.1156, 0.9815, 0.7969], ["H", "2a", 0.2528, 0.7061, 0.3121], ["H", "2a", 0.2682, 0.2577, 0.8184], ["H", "2a", 0.3219, 0.3208, 0.0735], ["H", "2a", 0.3778, 0.9217, 0.7643], ["H", "2a", 0.3957, 0.8406, 0.5337], ["H", "2a", 0.3887, 0.1059, 0.1178], ["H", "2a", 0.3867, 0.3923, 0.3367], ["H", "2a", 0.4054, 0.2459, 0.6255], ["H", "2a", 0.4762, 0.5668, 0.5682], ["O", "2a", 0.2325, 0.5358, 0.5182], ["O", "2a", 0.4159, 0.1414, 0.3893], ["N", "2a", 0.2519, 0.6853, 0.7234]], "relaxed_in": "r²SCAN+rVV10", "starting_structure": "a measured one from the Crystallography Open Database"}, "values": {"refractive_index_at_long_wavelengths": 1.71, "electronic_permittivity": 2.92, "refractive_index_at_589_nm": 1.74, "refractive_index_at_589_nm_by_polarisation": {"along b": 1.61, "perpendicular to the bc plane": 1.77, "along c": 1.82}, "birefringence_at_long_wavelengths": 0.183, "birefringence_at_589_nm": 0.205, "abbe_number": 34, "onset_of_direct_absorption_at_1_per_μm_eV": 5.35, "onset_above_band_gap_eV": 0.0, "onset_of_direct_absorption_at_10_per_μm_eV": 5.51, "direct_absorption_at_589_nm_per_μm": 0, "efficiency_of_an_ideal_solar_cell_0.5_μm_thick_by_direct_absorption_percent": 0.0}, "ground_state": {"method": "r²SCAN+rVV10", "program": "dft", "energy_above_hull_meV_per_atom": 131, "magnetic_order": "none"}, "notes_on_the_results": {"notes": ["Every transition is moved up by 0.91 eV, which makes the least direct gap 5.35 eV, as in HSE06. That is also its band gap.", "The transition across r²SCAN+rVV10's least direct gap, at the zone-boundary point k = (0.5, 0, −0.5), is weak: its Kane energy 2|p|²/m is 0.55 eV, as a mean over polarisations. The first transition at that point whose mean Kane energy is 1 eV or more lies 0.50 eV higher.", "Some polarisation reaches 1 per μm at 5.35 eV, and at 5.52 eV all of them do, a spread of 0.16 eV. The first polarisation lies nearly perpendicular to the ab plane and the last along b, 90° apart.", "Up to 12 eV, the mean ε₂, smoothed by 0.1 eV, has a peak of 4.4 at 6.0 eV."]}, "run_times": {"this_property": ["HSE06 single point with band energies (68 atoms, 12 k-points, bands at 6 k-points): 42 s on 16 vCPUs (AMD EPYC).", "r²SCAN+rVV10 single point with independent-particle optics (68 atoms, 30 k-points, 237 bands, k·p interpolation between the k-points): 37 s on 16 vCPUs (AMD EPYC).", "r²SCAN+rVV10 single point with independent-particle optics (68 atoms, 30 k-points, 1 k-point for the optics, 97 empty bands): 39 s on 16 vCPUs (Intel Xeon).", "Together these used 31 vCPU-minutes."]}}